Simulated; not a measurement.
{"formula": "Nb2SbO7F", "space_group": "Cmmm", "property": "elastic stiffness", "method": {"name": "r²SCAN, from the stresses under small strains with the atoms relaxed, at 0 K", "program": "dft", "known_error": "In our tests of r²SCAN on semiconductors and insulators without moments, the bulk modulus was typically 6% from the measured one (167 crystals), and the shear modulus 4%, mostly too high (57)."}, "notes": ["The values leave out spin–orbit coupling.", "The remaining notes are on the crystal's structure and ground state.", "The gap in r²SCAN is typically 20 to 30% too narrow, by our tests."], "caution": "Some of these results are doubtful; see the notes after them.", "values": {"bulk_modulus_GPa": null, "shear_modulus_GPa": null, "young_modulus_GPa": null, "poisson_ratio": null, "elastically_stable": null, "elastic_constants_GPa": null, "density_g_per_cm3": 5.52}, "structure": {"cell": {"a": 6.45, "b": 10.726, "c": 3.817}, "sites": [["Nb", "4i", 0, 0.304, 0], ["Sb", "2a", 0, 0, 0], ["O", "2d", 0, 0, 0.5], ["O", "4j", 0, 0.3207, 0.5], ["O", "8p", 0.1871, 0.1481, 0], ["F", "2b", 0.5, 0, 0]], "relaxed_in": "r²SCAN", "starting_structure": "a calculated one, made by putting other elements into a structure from the Materials Project or the Crystallography Open Database and relaxing it with the learned potential PET-OMat"}, "ground_state": {"method": "r²SCAN", "program": "dft", "energy_above_hull_meV_per_atom": 0, "magnetic_order": "none"}, "notes_on_the_results": {"notes": ["A strain of about 1% moves atoms by up to 0.12 Å, which gains up to 2 meV per atom, so the crystal is unstable or nearly so, and there are no reliable elastic constants.", "A linear fit to the stresses all the same gives, in GPa, C₁₁ = 384, C₁₂ = 155, C₁₃ = 68.7, C₂₂ = 467, C₂₃ = 46.1, C₃₃ = 647, C₄₄ = 54.7, C₅₅ = 69.6, C₆₆ = 107 (atoms relaxed under strains of about 1%, x along a and y in the plane of a and b). Hill's mean of those gives a bulk modulus of 225 GPa and a shear modulus of 111 GPa. These numbers may be far off, and don't count as results."]}, "run_times": {"this_property": ["r²SCAN relaxation in a fixed cell for the elastic constants, 6 runs (11 atoms, 144 k-points): from 10 s (5 steps) to 14 s (7 steps) on 16 vCPUs (AMD EPYC), summing to 70 s."]}}